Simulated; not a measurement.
{"formula": "CsLi2ScI6", "space_group": "R-3", "property": "effective masses", "method": {"name": "r²SCAN+rVV10 without spin–orbit coupling or phonons, as the bare bands' conductivity masses, averaged over each edge's carriers at 300 K", "program": "The DFT code and BoltzTraP2 26.3.1"}, "notes": ["A carrier's mass is the harmonic mean over directions.", "The distance to the next band is the least at one k-point, among the states within 0.1 eV of the edge.", "Spin–orbit coupling on its heavy atoms can change the masses markedly.", "Spin–orbit coupling splits a degenerate valence top, and can make the holes' density-of-states mass lighter.", "Values are capped at 50 mₑ. A heavier mass is only rough, and the interpolation's noise can make it far too light.", "Coordinates of k are in the reciprocal axes of the conventional cell.", "The remaining notes are on the crystal's structure and ground state.", "The gap of a halide in r²SCAN+rVV10 is typically 25 to 35% too narrow, by our tests.", "With spin–orbit coupling a gap in r²SCAN+rVV10 is usually too narrow, so it needn't be nearer the real one than the gap without."], "caution": "Some of these results are doubtful; see the notes after them.", "structure": {"cell": {"a": 7.321, "c": 27.101}, "sites": [["Cs", "3a", 0, 0, 0], ["Li", "6c", 0, 0, 0.1669], ["Sc", "3b", 0, 0, 0.5], ["I", "18f", 0.0067, 0.3264, 0.4387]], "relaxed_in": "r²SCAN+rVV10", "starting_structure": "a calculated one from the Alexandria database"}, "values": {"electron_mass_mₑ": 5.3, "electron_masses_by_direction_mₑ": {"in the ab plane": 3.6, "along c": "over 50"}, "electron_density_of_states_mass_mₑ": 9.3, "effective_density_of_conduction_states_at_300_K_per_cm3": 7.1e+20, "conduction_bottom_at": "zone-boundary point k = (0, 0.5, 1)", "distance_to_the_next_conduction_band_eV": 0.01, "hole_mass_mₑ": 1.8, "hole_masses_by_direction_mₑ": {"in the ab plane": 1.2, "along c": "over 50"}, "hole_density_of_states_mass_mₑ": 4.6, "effective_density_of_valence_states_at_300_K_per_cm3": 2.5e+20, "valence_top_at": "Γ", "distance_to_the_next_valence_band_eV": 0.0}, "ground_state": {"method": "r²SCAN+rVV10", "program": "dft", "energy_above_hull_meV_per_atom": 41, "magnetic_order": "none"}, "notes_on_the_results": {"notes": ["Electrons, whose edge lies at the zone-boundary point k = (0, 0.5, 1): 3.63 mₑ in the ab plane and 55 along c, with a harmonic mean of 5.27. Their density-of-states mass, with all bands and valleys, is 9.28 mₑ. At the edge's own wavevector, the next band lies 0.14 eV higher. Among the states within 0.1 eV of the edge, that vertical distance falls to about 0.01 eV.", "Holes, whose edge lies at Γ: 1.23 mₑ in the ab plane and 230 along c, with a harmonic mean of 1.85. Their density-of-states mass, with all bands and valleys, is 4.57 mₑ. Two bands meet at the edge, to within 5 meV."], "on_the_method": {"known_error": "We have no test on bands as narrow as its electrons', whose masses depend strongly on the functional, and whose real carriers often hop as small polarons, while in our tests the holes' masses of nine semiconductors were 13% off HSE06's."}}, "run_times": {"this_property": ["r²SCAN+rVV10 single point with band energies, 5 runs (10 atoms, 25 k-points): from 12 s (bands at 35 k-points) to 51 s (bands at 320 k-points) on 16 vCPUs (Intel Xeon), summing to 2.4 min.", "r²SCAN+rVV10 single point with band energies (10 atoms, 25 k-points, bands at 1 k-point): 10 s on 4 vCPUs (Intel Xeon).", "BoltzTraP2, band interpolation and Boltzmann transport (10 atoms, 7 bands, 433 irreducible k-points): 5 s on 4 vCPUs (Intel Xeon).", "Together these used 39 vCPU-minutes."]}}